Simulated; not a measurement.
{"formula": "CaMgSiO4", "space_group": "Pnma", "property": "the elastic constants, and the bulk, shear and Young's moduli", "method": {"name": "small strains, starting from the crystal as relaxed in revTPSS", "program": "VASP 6.6.1", "run_in": "revTPSS", "as_run": ["VASP strained the relaxed crystal, in revTPSS."], "in_general": "The cell is strained slightly along each independent direction, its atoms are relaxed, and the elastic constants are read from the stresses, in the ground state's own method and magnetic order. The moduli are Hill's means for a dense polycrystal at 0 K. They say how a perfect crystal gives at first, and nothing of when it yields or breaks. Our DFT code, VASP or ABINIT gives the forces and stresses, and our own scripts fit the constants to them. Outside our DFT code they also relax the atoms, and they correct VASP's stress for its cutoff."}, "notes": ["VASP strained the relaxed crystal, in revTPSS."], "values": {"bulk_modulus_in_GPa": 104, "shear_modulus_in_GPa": 56, "Young's_modulus_in_GPa": 142}, "structure": {"cell": {"a": 11.156, "b": 6.381, "c": 4.833}, "sites": [["Ca", "4c", 0.224, 0.25, 0.4796], ["Mg", "4a", 0, 0, 0], ["Si", "4c", 0.4198, 0.25, 0.9118], ["O", "4c", 0.0524, 0.25, 0.7473], ["O", "4c", 0.4229, 0.25, 0.249], ["O", "8d", 0.1468, 0.544, 0.2727]], "relaxed_in": "revTPSS", "starting_structure": "a measured one from the Crystallography Open Database"}, "notes_on_the_results": {"notes": ["Elastic constants in GPa (atoms relaxed under strains of about 1%, x along a and y in the plane of a and b): C₁₁ = 148, C₁₂ = 74.3, C₁₃ = 57.9, C₂₂ = 177, C₂₃ = 69.8, C₃₃ = 219, C₄₄ = 60.7, C₅₅ = 59.8, C₆₆ = 48.7.", "A polycrystal, by Hill's mean: bulk modulus 104 GPa, shear modulus 55.8 GPa, Young's modulus 142 GPa, Poisson's ratio 0.27."]}, "run_times": {"this_calculation": ["The learned potential PET-OMat, finite-difference Hessian to precondition DFT's relaxation, 7 runs (28 atoms): 12 to 18 s each on 4 vCPUs (AMD EPYC), summing to 2.0 min.", "VASP, revTPSS relaxation in a fixed cell for the elastic constants, 7 runs (28 atoms, 60 k-points): from 7.3 min (2 steps) to 12 min (3 steps) on 16 vCPUs, summing to 69 min.", "Together these used 19 vCPU-hours."]}}